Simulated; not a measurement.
{"material": "amorphous Hf₀.₆P₀.₄O₂.₂ on Si", "family": "amorphous insulators on silicon, germanium and other cubic channels", "design": {"channel": "Si", "host": "Hf", "guest": "P", "share": 0.4, "nitrogen": 0}, "what": "one cell of amorphous Hf₀.₆P₀.₄O₂.₂", "formula": "Hf18O66P12", "method": "Quenched from the melt with the learned potential PET-MAD, which also gave the vibrations, and relaxed with its cell in r²SCAN (our DFT code). The gap with vibrations is from one snapshot, so its difference from the gap at rest is noisy. A gap is at Γ. It passes over one filled level for every 20 anions, and up to as many empty ones that are spread over fewer than ten atoms. The optical permittivity is from r²SCAN in VASP.", "check_against_measurements": {"summary": "This method failed its check, against internal photoemission from one group on 12 channels and photoemission from seven groups on silicon. Between channels, a change in the insulator's conduction edge over the channel's valence edge was 0.68 eV off (root mean square), where 0.5 was allowed and predicting no change gives 0.70. A change of insulator was 0.69 eV off for electrons, against 0.64, and 0.87 for holes, against 0.92. Without silica, both were about twice as far off as predicting no change. Against internal photoemission, the conduction edges of insulators other than silica lay 0.5 eV too low on silicon, on average, and 0.5 eV too high on germanium. Barriers for holes were 0.7 eV too high on average, and Al₂O₃'s and HfO₂'s on silicon 0.9 to 2.3 eV too high. Nine of the alloy channels weren't compared, SiGe among them. The channel's gap, which the barrier for electrons subtracts, is unchecked, as are the density, the permittivity and the bonds.", "properties": {}}, "caveats": ["By our own rule, a cell is partly crystallised if its cations' strongest Bragg peak is over half a perfect crystal's. Glassy ones have 0.15 to 0.4 of it, and some lie between.", "The hybrid's gaps of these glasses can miss those of real films by about 2 eV either way. Silica's is 9.9 eV against a measured 8.9 (Afanas'ev and Stesmans, 2000)."], "quench_ps": 14.1, "partly_crystallised": false, "density_g_cm3": 5.608, "optical_permittivity_zz": 3.04, "gap_ev": {"r2scan": 5.13, "hse06": 6.296, "dielectric_dependent_pbe0": 7.615, "dielectric_dependent_pbe0_with_vibrations": 7.449}, "cations": {"Hf": {"anions_around": 5.944, "median_bond_angstrom": 2.087}, "P": {"anions_around": 4.0, "median_bond_angstrom": 1.531}}, "largest_force_left_ev_angstrom": 0.047, "structure_from_learned_potential": {"lattice_angstrom": [[11.243, 0.0, 0.0], [0.0, 11.243, 0.0], [0.0, 0.0, 11.243]], "sites_fractional": [["O", 0.6101, 0.1826, 0.8918], ["O", 0.4935, 0.9, 0.7348], ["Hf", 0.4146, 0.779, 0.8256], ["Hf", 0.2201, 0.7108, 0.554], ["O", 0.2824, 0.8868, 0.9063], ["O", 0.2892, 0.6388, 0.8824], ["O", 0.2908, 0.3765, 0.2908], ["O", 0.2126, 0.5823, 0.6803], ["P", 0.9871, 0.9157, 0.5432], ["Hf", 0.1793, 0.8744, 0.0594], ["O", 0.7155, 0.9991, 0.979], ["P", 0.7901, 0.7787, 0.2043], ["O", 0.7913, 0.7373, 0.9275], ["Hf", 0.5342, 0.2948, 0.7716], ["O", 0.8318, 0.5011, 0.9386], ["O", 0.4365, 0.2454, 0.4031], ["Hf", 0.7512, 0.3991, 0.5359], ["O", 0.1443, 0.0054, 0.1634], ["O", 0.0029, 0.2201, 0.7423], ["O", 0.6802, 0.791, 0.1146], ["P", 0.3431, 0.7819, 0.2761], ["O", 0.2869, 0.8032, 0.6878], ["O", 0.8295, 0.154, 0.8536], ["Hf", 0.4482, 0.0569, 0.3148], ["P", 0.7071, 0.0861, 0.8832], ["O", 0.2607, 0.7477, 0.1724], ["Hf", 0.1762, 0.9345, 0.7554], ["O", 0.2758, 0.7798, 0.3958], ["O", 0.8479, 0.8967, 0.2313], ["O", 0.4726, 0.4324, 0.6577], ["O", 0.9236, 0.1987, 0.0613], ["O", 0.422, 0.6238, 0.5316], ["Hf", 0.142, 0.4259, 0.1947], ["P", 0.0091, 0.5348, 0.4589], ["P", 0.404, 0.3018, 0.2807], ["O", 0.8751, 0.8528, 0.507], ["O", 0.9632, 0.0206, 0.628], ["Hf", 0.3348, 0.1564, 0.5494], ["O", 0.6852, 0.3892, 0.0661], ["O", 0.2569, 0.2977, 0.6132], ["P", 0.2593, 0.3451, 0.93], ["P", 0.7018, 0.4731, 0.9628], ["Hf", 0.9544, 0.6354, 0.9952], ["P", 0.6725, 0.7315, 0.9875], ["O", 0.0537, 0.9514, 0.4296], ["O", 0.1942, 0.4368, 0.842], ["O", 0.2732, 0.0811, 0.386], ["O", 0.0745, 0.9989, 0.891], ["O", 0.0809, 0.8399, 0.6178], ["O", 0.9221, 0.1221, 0.276], ["O", 0.3944, 0.1913, 0.1991], ["O", 0.4826, 0.1596, 0.6637], ["O", 0.8632, 0.675, 0.1615], ["O", 0.3796, 0.3157, 0.878], ["P", 0.9325, 0.2285, 0.1936], ["Hf", 0.5741, 0.9925, 0.6161], ["O", 0.4978, 0.6389, 0.7402], ["O", 0.2637, 0.399, 0.0532], ["P", 0.4993, 0.5611, 0.6306], ["O", 0.7215, 0.7617, 0.3236], ["O", 0.6974, 0.0377, 0.7505], ["O", 0.8871, 0.2887, 0.5552], ["O", 0.5589, 0.7811, 0.9378], ["O", 0.6857, 0.3189, 0.4048], ["O", 0.1718, 0.2405, 0.9303], ["O", 0.3878, 0.9061, 0.2416], ["O", 0.62, 0.0245, 0.3019], ["O", 0.0662, 0.6172, 0.8452], ["O", 0.4553, 0.0188, 0.4891], ["O", 0.051, 0.5215, 0.084], ["O", 0.0702, 0.2635, 0.2086], ["O", 0.6195, 0.8455, 0.496], ["O", 0.0566, 0.4908, 0.3383], ["O", 0.5049, 0.3792, 0.2352], ["O", 0.6426, 0.5955, 0.0133], ["Hf", 0.7429, 0.9421, 0.3926], ["Hf", 0.8296, 0.1548, 0.6604], ["O", 0.6255, 0.5632, 0.5666], ["O", 0.6306, 0.4365, 0.8554], ["O", 0.0413, 0.7847, 0.0257], ["Hf", 0.1083, 0.0831, 0.3237], ["O", 0.8558, 0.3342, 0.2263], ["Hf", 0.0841, 0.2901, 0.5964], ["Hf", 0.6811, 0.4003, 0.2498], ["O", 0.4523, 0.701, 0.2927], ["Hf", 0.0114, 0.1588, 0.9082], ["O", 0.0908, 0.2041, 0.452], ["O", 0.8732, 0.5277, 0.4674], ["O", 0.0628, 0.6588, 0.4777], ["O", 0.0596, 0.4594, 0.5597], ["Hf", 0.5832, 0.6795, 0.4158], ["O", 0.6589, 0.5508, 0.3258], ["O", 0.2357, 0.0599, 0.6637], ["O", 0.6933, 0.2908, 0.6709], ["P", 0.1917, 0.5755, 0.8147], ["O", 0.7354, 0.0603, 0.5311]]}, "structure_after_r2scan": {"lattice_angstrom": [[10.886, 0.094, 0.15], [0.094, 11.384, 0.08], [0.15, 0.08, 11.091]], "sites_fractional": [["O", 0.5954, 0.1815, 0.8907], ["O", 0.5024, 0.8906, 0.7253], ["Hf", 0.4138, 0.779, 0.8228], ["Hf", 0.2351, 0.7104, 0.5452], ["O", 0.278, 0.8834, 0.9031], ["O", 0.2819, 0.6343, 0.8757], ["O", 0.267, 0.3593, 0.2863], ["O", 0.2192, 0.5736, 0.6673], ["P", 0.9752, 0.9058, 0.5609], ["Hf", 0.1654, 0.8785, 0.0538], ["O", 0.6953, 0.9966, 0.9831], ["P", 0.8054, 0.7797, 0.1966], ["O", 0.7838, 0.7323, 0.9254], ["Hf", 0.521, 0.2898, 0.7629], ["O", 0.8171, 0.499, 0.9184], ["O", 0.427, 0.2467, 0.4042], ["Hf", 0.7583, 0.4054, 0.5475], ["O", 0.1271, 0.9997, 0.1748], ["O", 0.0087, 0.217, 0.7531], ["O", 0.68, 0.7826, 0.1228], ["P", 0.3562, 0.799, 0.2681], ["O", 0.2847, 0.7983, 0.687], ["O", 0.8239, 0.1505, 0.8646], ["Hf", 0.4647, 0.0652, 0.3053], ["P", 0.6946, 0.0844, 0.8863], ["O", 0.2711, 0.7667, 0.1661], ["Hf", 0.1617, 0.927, 0.7553], ["O", 0.2844, 0.8007, 0.3908], ["O", 0.8663, 0.8973, 0.2012], ["O", 0.4821, 0.437, 0.6454], ["O", 0.9076, 0.1816, 0.0823], ["O", 0.4288, 0.6328, 0.5276], ["Hf", 0.1225, 0.4102, 0.1791], ["P", 0.023, 0.5355, 0.4404], ["P", 0.3972, 0.3079, 0.2825], ["O", 0.8591, 0.8432, 0.5405], ["O", 0.9709, 0.0003, 0.6616], ["Hf", 0.3236, 0.147, 0.5437], ["O", 0.6833, 0.3901, 0.0712], ["O", 0.2715, 0.2888, 0.6365], ["P", 0.2504, 0.3518, 0.9354], ["P", 0.6871, 0.4704, 0.961], ["Hf", 0.9467, 0.6269, 0.9795], ["P", 0.6636, 0.7267, 0.9947], ["O", 0.011, 0.9603, 0.4357], ["O", 0.1867, 0.435, 0.837], ["O", 0.2777, 0.0721, 0.3671], ["O", 0.0768, 0.002, 0.9106], ["O", 0.0859, 0.8302, 0.6072], ["O", 0.8964, 0.1153, 0.3032], ["O", 0.4186, 0.207, 0.1921], ["O", 0.4852, 0.1551, 0.6576], ["O", 0.8743, 0.672, 0.1536], ["O", 0.3662, 0.3029, 0.8789], ["P", 0.9131, 0.2169, 0.2133], ["Hf", 0.5826, 0.993, 0.6085], ["O", 0.4998, 0.6361, 0.7408], ["O", 0.2683, 0.4184, 0.0507], ["P", 0.5072, 0.5661, 0.6268], ["O", 0.7546, 0.7726, 0.3285], ["O", 0.6977, 0.0392, 0.7516], ["O", 0.9004, 0.2916, 0.5597], ["O", 0.5474, 0.7813, 0.9495], ["O", 0.6769, 0.3418, 0.4183], ["O", 0.1509, 0.2591, 0.9643], ["O", 0.4099, 0.9179, 0.2301], ["O", 0.6435, 0.0329, 0.2995], ["O", 0.0557, 0.6129, 0.8229], ["O", 0.4591, 0.0254, 0.4815], ["O", 0.0282, 0.4924, 0.0581], ["O", 0.0552, 0.2464, 0.2322], ["O", 0.6265, 0.8586, 0.4845], ["O", 0.0434, 0.5096, 0.3053], ["O", 0.4867, 0.4064, 0.2546], ["O", 0.6308, 0.5927, 0.0184], ["Hf", 0.7781, 0.958, 0.3809], ["Hf", 0.836, 0.1562, 0.667], ["O", 0.6391, 0.5751, 0.5641], ["O", 0.6045, 0.4314, 0.8637], ["O", 0.0474, 0.7683, 0.0085], ["Hf", 0.1063, 0.0804, 0.3313], ["O", 0.8433, 0.3285, 0.2401], ["Hf", 0.0969, 0.2981, 0.6097], ["Hf", 0.6703, 0.4155, 0.2555], ["O", 0.466, 0.7147, 0.2885], ["Hf", 0.0035, 0.1575, 0.9235], ["O", 0.1244, 0.1787, 0.4914], ["O", 0.8871, 0.528, 0.4781], ["O", 0.0799, 0.6547, 0.4626], ["O", 0.0968, 0.4447, 0.5112], ["Hf", 0.5995, 0.6972, 0.4131], ["O", 0.6732, 0.5704, 0.3123], ["O", 0.244, 0.0434, 0.6716], ["O", 0.6993, 0.2906, 0.6796], ["P", 0.1891, 0.5727, 0.8026], ["O", 0.7557, 0.0652, 0.5308]]}, "run_times": ["r²SCAN and HSE06 on the channel's crystal in our DFT code (8 atoms): 26 s on 16 vCPUs (Intel Xeon).", "melt, quench and vibrations of the glass with PET-MAD, 6 runs (96 atoms): 1,953 to 2,842 s each on 4 vCPUs (AMD EPYC).", "r²SCAN relaxation of the glass in our DFT code, 6 runs (96 atoms): 174 to 412 s each on 16 vCPUs (AMD EPYC, Intel Xeon).", "levels of the glass in our DFT code, once with HSE06 and twice with dielectric-dependent PBE0, 6 runs (96 atoms): 383 to 641 s each on 16 vCPUs (AMD EPYC, Intel Xeon).", "melt and quench of the insulator on the channel with PET-MAD, 10 runs (216 atoms): 699 to 1,502 s each on 16 vCPUs (AMD EPYC, Intel Xeon).", "r²SCAN relaxation of the stack in our DFT code, 10 runs (216 atoms): 139 to 702 s each on 16 vCPUs (AMD EPYC, Intel Xeon)."]}